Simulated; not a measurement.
{"formula": "RbMn2PuBr8", "space_group": "P-3", "property": "electric field gradients and quadrupole couplings", "method": {"name": "r²SCAN+U (U = 1.7 eV on Mn and 1 eV on Pu)", "program": "dft", "known_error": "In our tests on 74 crystals, none a known magnet or with a U, 83 quadrupole couplings lay typically 10% from the measured ones, but small ones can be far off, and in four salts with nearly degenerate d orbitals Fe's Mössbauer splittings were mostly 1.6 to 3 times too large."}, "notes": ["The gradients are for atoms at rest. Vzz is the tensor's principal value of largest size. A coupling is the size of eQVzz/h, for the isotope's tabulated quadrupole moment Q (Stone, IAEA, INDC(NDS)-0833, 2021). A site's number counts its element's sites in the structure's order.", "Spin–orbit coupling is left out, which can move the gradients at and beside Pu. In our tests it moved some heavy elements' by next to nothing, and Bi's in Bi₂Se₃ by over half.", "The gradients are those of the magnetic state, whose order, uneven filling of the orbitals or slight distortion can give a site a gradient or an asymmetry that the structure's symmetry forbids. Where it makes a site's atoms differ, the largest is given. An NQR line leaves out the hyperfine field of that order, which would split it.", "The remaining notes are on the crystal's structure and ground state.", "In our tests on five chlorides and bromides, the gap in r²SCAN with a U was up to 1.5 eV too narrow.", "r²SCAN+U can choose the wrong magnetic order, or give one to a crystal that really has none."], "caution": "The crystal's structure or ground state is in some doubt; see the notes after the results.", "values": {"sites": {"Rb": {"Vzz_1e21_V_per_m2": 1.65, "asymmetry": 0.01, "isotope": "87Rb", "quadrupole_coupling_size_MHz": 5.31, "highest_NQR_line_MHz": 2.66}, "Mn": {"Vzz_1e21_V_per_m2": -3.47, "asymmetry": 0.03, "isotope": "55Mn", "quadrupole_coupling_size_MHz": 27.7, "highest_NQR_line_MHz": 8.31}, "Pu": {"Vzz_1e21_V_per_m2": null}, "Br1": {"Vzz_1e21_V_per_m2": 16.7, "asymmetry": 0.01, "Vzz_axis": "along c (towards a neighbouring Mn)", "isotope": "79Br", "quadrupole_coupling_size_MHz": 125, "highest_NQR_line_MHz": 62.3}, "Br2": {"Vzz_1e21_V_per_m2": 15.3, "asymmetry": 0.42, "isotope": "79Br", "quadrupole_coupling_size_MHz": 114, "highest_NQR_line_MHz": 58.8}}}, "structure": {"cell": {"a": 6.924, "c": 10.202}, "sites": [["Rb", "1a", 0, 0, 0], ["Mn", "2d", "1/3", "2/3", 0.2414], ["Pu", "1b", 0, 0, 0.5], ["Br", "2d", "1/3", "2/3", 0.0033], ["Br", "6g", 0.0147, 0.3355, 0.6746]], "relaxed_in": "r²SCAN+U (U = 1.7 eV on Mn and 1 eV on Pu)", "starting_structure": "a calculated one from the Alexandria database"}, "ground_state": {"method": "r²SCAN+U", "program": "dft", "energy_above_hull_meV_per_atom": 75, "magnetic_order": "ferromagnetic", "kind_of_order_is_decided_in_this_method": false}, "notes_on_the_results": {"notes": ["In 10²¹ V/m², Vzz comes out as +9.88 (asymmetry 0.42) at Pu. That isn't given as a value, since the f shell may be partly filled, and this calculation can't be relied on for which of its orbitals are filled.", "By Löwdin's projections, Br1's p orbital along the axis of Vzz holds 1.78 electrons, and the two across it 1.93 each on average; Br2's p orbital along the axis of Vzz holds 1.75 electrons, and the two across it 1.86 each on average. These counts move charge from anions to cations, so they compare only between sites with like neighbours, and to about 0.03 electron. In our tests an imbalance of under 0.2 electron followed the gradient poorly.", "The remaining notes are on the crystal's structure and ground state.", "The ground state's moments on plutonium are the spins alone, without the orbital moments that spin–orbit coupling brings. The real moments on plutonium, and their order, may be quite different, or they may vanish.", "The magnetic order is undecided, since the lowest states are too close to rank with confidence.", "The gap depends on the order: in r²SCAN+U and on the same k-points, another state, with opposed spins and no net moment, has a gap that is 0.07 eV wider.", "An order of the f orbitals strains the crystal by up to 0.4% and shifts atoms by up to 0.02 Å, which is averaged out in the structure that is given.", "The electrons with a U may settle in several states, and this is the lowest that a search found in this cell."]}, "run_times": {"this_property": ["r²SCAN+U single point with electric field gradients (12 atoms, 120 k-points, spin-polarised): 2.2 min on 16 vCPUs (Intel Xeon).", "r²SCAN+U single point (12 atoms, 120 k-points, spin-polarised): 42 s on 16 vCPUs (AMD EPYC).", "Together these used 46 vCPU-minutes."]}}